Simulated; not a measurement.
{"formula": "CaRhAl4Si2", "space_group": "P4/mmm", "property": "orbital make-up of the electronic states", "method": {"name": "r²SCAN, with Löwdin's projections of the states", "program": "our DFT code", "known_error": "In our tests on 61 crystals, our DFT code and VASP agreed within 0.05 eV on a centre and 1 point on a share nine times in ten, but another choice of orbitals often changes a share by 10 to 60% of itself, and typically moves a centre by 0.1 eV, or by 0.3 for an early metal's d and 0.7 for a metal's p."}, "notes": ["Our DFT code projects the states on free atoms' orbitals, made orthogonal by Löwdin's method, and our own script averages over energy, so counts and shares are approximate.", "A shell's centre is the mean energy of the middle 80% of its filled states, over all its element's atoms, and its marks are the means around their 10% and 90% points. Its count includes its share of the bonds, so a formally empty shell has one too.", "Energies are from the Fermi level, and states are counted down to −12 eV, or −17 for Al 3p and Si 3p. A shell may have gaps between its marks, so its centre is a mean and needn't be a level. Weight in a distant band can pull a mark far out, and the centre too.", "Densities of states are of both spins, and are converged to about 5%, except beside narrow peaks and in dips. Those at the Fermi level are averaged over about 0.1 eV, so beside a steep edge they take in its tail.", "The rest of the states lies in shells that aren't named, such as most elements' outer s, or in no orbital, as between the atoms. Most metals' empty p shells aren't projected on, so their neighbours' counts and shares take in part of that weight.", "The empty d shell of Ca is projected on for the shares, and not for the counts.", "The d shell of Ca is wide enough to take in part of the neighbours' states, so its weight at the Fermi level can be too high."], "structure": {"cell": {"a": 4.122, "c": 8.369}, "sites": [["Ca", "1a", 0, 0, 0], ["Rh", "1b", 0, 0, 0.5], ["Al", "4i", 0, 0.5, 0.3314], ["Si", "2h", 0.5, 0.5, 0.1409]], "relaxed_in": "r²SCAN", "starting_structure": "a calculated one, made by putting other elements into a structure from the Materials Project or the Crystallography Open Database and relaxing it with the learned potential PET-OMat"}, "values": {"filled_shells": {"Rh 4d": {"electrons_per_atom": 8.6, "centre_eV": -3.53, "lower_mark_eV": -5.2, "upper_mark_eV": -2.0}, "Al 3p": {"electrons_per_atom": 2.1, "centre_eV": -4.25, "lower_mark_eV": -9.0, "upper_mark_eV": -1.0}, "Si 3p": {"electrons_per_atom": 3.3, "centre_eV": -3.83, "lower_mark_eV": -7.4, "upper_mark_eV": -1.3}}, "states_at_the_fermi_level_per_eV_per_atom": 0.16, "mean_states_per_eV_per_atom_in_ranges_from_the_fermi_level": {"−1.5 to 0 eV": 0.26, "−0.3 to 0 eV": 0.17, "0 to 0.3 eV": 0.19, "0 to 1.5 eV": 0.37}, "shares_at_the_fermi_level_percent": {"Al 3p": 50, "Si 3p": 16, "Ca 3d": 10, "Rh 4d": 7, "the rest": 17}, "states_at_the_fermi_level_per_eV_per_atom_of_its_element": {"Ca 3d": 0.13, "Rh 4d": 0.096, "Al 3p": 0.16, "Si 3p": 0.11}}, "ground_state": {"method": "r²SCAN", "program": "our DFT code", "energy_above_hull_meV_per_atom": 0, "magnetic_order": "none"}, "notes_on_the_results": {"notes": ["Within 1.5 eV of the Fermi level the density of states, per eV and atom and averaged over about 0.1 eV, is highest (0.61) at the upper end of that range. Within 1.5 eV of the Fermi level it is lowest (0.16) at the Fermi level."]}, "run_times": {"this_property": ["Our DFT code, r²SCAN single point with density of states, 2 runs (8 atoms, 405 k-points, 2,048-point k-mesh for the density of states): 9 to 12 s each on 16 vCPUs (AMD EPYC).", "Of these, the runs added for the analysis of the shells (methods run: r²SCAN) used 2.4 vCPU-minutes.", "Of these, the runs added for the analysis of the Fermi level (methods run: r²SCAN) used 3.2 vCPU-minutes.", "A calculation may also rest on runs that weren't added for it."]}}